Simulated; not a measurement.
{"formula": "CrP3O9", "space_group": "Cc", "property": "refractive index and optical absorption", "method": {"name": "r²SCAN+U by independent particles, moved to HSE06's gap, without excitons, local fields, phonons or spin–orbit coupling", "program": "dft", "known_error": "We have no test on magnets, and in our tests on 54 other crystals with direct gaps over 1.2 eV, it missed the refractive index measured below the gap by 3% on average."}, "notes": ["In a magnet one shift for all transitions is crude, and those within an ion's own shell, which colour many such crystals, are missing.", "The onsets share the error of HSE06's gap. In our tests on 44 magnetic insulators of 3d metals, HSE06 missed the measured gap, mostly an edge of absorption, by 0.7 eV on average, and was usually too wide.", "Coordinates of k are in the reciprocal axes of the conventional cell.", "The remaining notes are on the crystal's structure and ground state.", "In our tests on oxides, the gap in r²SCAN with a U missed measured ones by 0.5 eV on average, and was about as often too wide as too narrow.", "r²SCAN+U can choose the wrong magnetic order, or give one to a crystal that really has none."], "caution": "The crystal's structure or ground state is in some doubt; see the notes after the results.", "structure": {"cell": {"a": 13.064, "b": 6.427, "c": 9.369, "beta": 126.55}, "sites": [["Cr", "4a", 0, 0.239, 0], ["P", "4a", 0.1358, 0.102, 0.8216], ["P", "4a", 0.2429, 0.4499, 0.7365], ["P", "4a", 0.362, 0.0861, 0.6758], ["O", "4a", 0.0269, 0.1155, 0.8329], ["O", "4a", 0.1181, 0.0358, 0.181], ["O", "4a", 0.1518, 0.4074, 0.0893], ["O", "4a", 0.1664, 0.3284, 0.7918], ["O", "4a", 0.265, 0.05, 0.007], ["O", "4a", 0.2779, 0.2827, 0.647], ["O", "4a", 0.3577, 0.4608, 0.4023], ["O", "4a", 0.3962, 0.029, 0.3368], ["O", "4a", 0.4682, 0.1509, 0.6683]], "relaxed_in": "r²SCAN+U (U = 1 eV on Cr)", "starting_structure": "a calculated one from the Materials Project"}, "values": {"refractive_index_at_long_wavelengths": 1.64, "electronic_permittivity": 2.69, "refractive_index_at_589_nm": 1.66, "refractive_index_at_589_nm_by_polarisation": {"along b": 1.64, "at 54° from a": 1.65, "at 18° from c": 1.67}, "birefringence_at_long_wavelengths": 0.028, "birefringence_at_589_nm": 0.031, "abbe_number": 59, "onset_of_direct_absorption_at_1_per_μm_eV": 5.38, "onset_above_band_gap_eV": 0.18, "onset_of_direct_absorption_at_10_per_μm_eV": 6.49, "direct_absorption_at_589_nm_per_μm": 0, "efficiency_of_an_ideal_solar_cell_0.5_μm_thick_by_direct_absorption_percent": 0.0}, "ground_state": {"method": "r²SCAN+U", "program": "dft", "energy_above_hull_meV_per_atom": 9, "magnetic_order": "ferromagnetic", "kind_of_order_is_decided_in_this_method": false}, "notes_on_the_results": {"notes": ["Every transition is moved up by 1.62 eV, which makes the least direct gap 5.26 eV, as in HSE06. The band gap in HSE06 is 5.20 eV, and without phonons nothing is absorbed between the two.", "The transition across r²SCAN+U's least direct gap, at the zone-boundary point k = (1, 0, 0), is forbidden or nearly so: its Kane energy 2|p|²/m is under 0.01 eV. The first transition at that point whose mean Kane energy is 1 eV or more lies 1.54 eV higher.", "The polarisations' onsets lie close together: their spread, from where one reaches 1 per μm to where all do, is 0.08 eV.", "Up to 12 eV, the mean ε₂, smoothed, has peaks of 0.27 at 5.7 eV and 1.7 at 7.8 eV.", "The remaining notes are on the crystal's structure and ground state.", "The crystal lies 9 meV per atom above another structure of this formula, a measured one (COD 2106239) in space group P2_1/c.", "The magnetic order is undecided, since the lowest states are too close to rank with confidence.", "The gap depends on the order: in r²SCAN+U and on the same k-points, another state, with opposed spins and no net moment, has a gap that is 0.20 eV wider."]}, "run_times": {"this_property": ["HSE06 single point with band energies (26 atoms, 18 k-points, bands at 6 k-points, spin-polarised): 98 s on 16 vCPUs (Intel Xeon).", "r²SCAN+U single point with independent-particle optics, 2 runs (26 atoms, 144 k-points, spin-polarised): 78 s (1 k-point for the optics, 53 empty bands) and 12 min (82 empty bands) on 16 vCPUs (AMD EPYC).", "Together these used 3.9 vCPU-hours."]}}